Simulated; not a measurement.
{"formula": "PuPt", "space_group": "Cmcm", "property": "relaxed structure and formation energy", "method": {"name": "r²SCAN", "program": "dft", "known_error": "On compounds of Pa to Cm in our tests, with or without rVV10, it missed over 50 measured formation enthalpies by 0.07 to 0.08 eV per atom and 147 volumes by 2.2% on average."}, "notes": ["A learned potential took the relaxation's first steps, and DFT finished it. No distortion of lower symmetry was looked for, except any that an order of spins or orbitals brings, so the crystal may be unstable against one.", "The values with spin–orbit coupling rest on a further run, with no atom moved and the spins started along c. All the others leave it out. With Pa to Cm we haven't tested the coupling's effect on the formation energy against measurement, and it can differ much between functionals and between programs.", "The hull is built from a list of measured and predicted phases of these elements, in the same method. Most of those were relaxed by a learned potential and then loosely by DFT, which in a few left the potential's cell as it was.", "In our tests the cohesive energies of 22 transition metals missed by 0.4 eV per atom on average, and a compound carries its elements' errors in proportion.", "In our tests the cohesive energies of Th to Cm missed by up to 1 eV per atom.", "The density takes Pu's mass number as 244.", "The states at the Fermi level are averaged over about 0.1 eV.", "The formation energy is relative to distorted δ-Pu (not its usual form, antiferromagnetic in r²SCAN, unlike the real metal) and fcc Pt.", "A partly filled 5f shell has several states in r²SCAN, and a calculation can end in one that is up to 0.1 eV per atom above the lowest, with another gap and another ranking of the magnetic orders. In our tests, r²SCAN's volumes for metals with moments on plutonium ran from 6% too small to 10% too large.", "The moments on plutonium are the spins alone, without the orbital moment, which opposes the spin and is usually as large or larger. The real moments on plutonium, and their order, may be quite different, and in many such metals they vanish. With five 5f electrons plutonium's real moment is about 1 μB at most, and with six it is zero, so a larger spin here doesn't mean a larger real moment.", "Plutonium has no stable isotope, so this crystal is radioactive.", "DFT can miss strong correlation in the 5f bands of plutonium, so the real states at the Fermi level may be quite different.", "r²SCAN can give a metal moments that are too large, or that the real one lacks, and can choose the wrong order."], "caution": "Some of these results are doubtful; see the notes after them.", "values": {"formation_energy_eV_per_atom": -1.059, "energy_above_hull_meV_per_atom": 0, "cohesive_energy_eV_per_atom": 5.52, "band_gap_eV": 0.0, "states_at_fermi_level_per_eV_per_atom": 0.85, "unenhanced_sommerfeld_coefficient_mJ_per_K2_per_mol_of_atoms": 2.01, "density_g_per_cm3": 15.74, "volume_Å3_per_atom": 23.17, "magnetic_order": "antiferromagnetic", "kind_of_order_is_decided_in_this_method": false, "net_moment_μB_per_formula_unit": 0.0, "formation_energy_with_spin_orbit_eV_per_atom": -1.016, "band_gap_with_spin_orbit_eV": 0.0, "states_at_fermi_level_with_spin_orbit_per_eV_per_atom": 1.1, "dimensions_of_bonding": 3, "is_polar": false, "nearest_neighbours_Å": {"Pt–Pt": 2.94, "Pu–Pt": 2.96}, "neighbours": {"Pu": "7 Pt (1 at 2.96, 4 at 2.98 and 2 at 3.14 Å)", "Pt": "2 Pt at 2.94 Å and 7 Pu (1 at 2.96, 4 at 2.98 and 2 at 3.14 Å)"}, "shortest_distances_of_other_pairs_Å": {"Pu–Pu": 3.71}, "lowest_mixture_of_other_formulas": [{"formula": "Pu4Pt3", "space_group": "I-43d", "share_of_atoms": 0.5, "formation_energy_eV_per_atom": -0.959, "structure_is_from": "Alexandria"}, {"formula": "Pu3Pt4", "space_group": "R-3", "share_of_atoms": 0.5, "formation_energy_eV_per_atom": -1.029, "structure_is_by_analogy": true}], "energy_above_that_mixture_meV_per_atom": -65}, "measured": ["The measured Néel temperature is 44 K, with ferromagnetic or perhaps ferrimagnetic order below 19 K (Smith and Hill, Physica Status Solidi (b), 1974).", "Measured: saturation moment per atom 0.11 μB (magnetisation).", "Measured: saturation moment per atom 0.1 μB (CrB type, approximate, magnetization)."], "structure": {"cell": {"a": 3.883, "b": 10.869, "c": 4.392}, "sites": [["Pu", "4c", 0, 0.1375, 0.25], ["Pt", "4c", 0, 0.4102, 0.25]], "relaxed_in": "r²SCAN", "before_relaxation": {"source": "a calculated one from the Materials Project", "left_out_as_compressed": true, "compared_with": "the relaxed cell, which is over 3% larger"}}, "notes_on_the_results": {"notes": ["Another structure of this formula, one built by analogy in space group Pnma, lies 17 meV per atom above the crystal.", "The relaxed crystal is itself among the listed phases, one from the Materials Project, and the Materials Project or the COD lists a sample in its space group.", "The magnetic order is undecided, since the lowest states are too close to rank with confidence.", "Spin–orbit coupling's change in the states at the Fermi level is so large that it may come from a sharp peak in the density of states, and is then unreliable."]}, "run_times": {"relaxation_and_ground_state": ["r²SCAN single point, 8 runs (spin-polarised): from 14 s (4 atoms, 120 k-points) to 94 s (8 atoms, 240 k-points, light settings) on 4 vCPUs (AMD EPYC), summing to 6.5 min.", "r²SCAN single point, 6 runs (8 atoms, spin-polarised): from 23 s (320 k-points, light settings) to 63 s (1,080 k-points) on 16 vCPUs (AMD EPYC), summing to 3.9 min.", "r²SCAN single point (16 atoms, 160 k-points, spin-polarised, light settings): 5.8 min on 32 vCPUs (AMD EPYC).", "r²SCAN relaxation, 3 runs (spin-polarised): from 60 s (8 atoms, 210 k-points, 6 steps) to 4.3 min (4 atoms, 2,160 k-points, 9 steps) on 16 vCPUs (AMD EPYC), summing to 6.9 min.", "r²SCAN single point with band energies (8 atoms, 1,080 k-points, bands at 224 k-points, spin-polarised): 86 s on 16 vCPUs (AMD EPYC).", "r²SCAN single point with density of states (8 atoms, 120 k-points, 960-point k-mesh for the density of states, spin-polarised): 25 s on 16 vCPUs (AMD EPYC).", "r²SCAN+SOC single point with density of states (8 atoms, 120 k-points, 960-point k-mesh for the density of states): 10 min on 16 vCPUs (AMD EPYC).", "Together these used 9.7 vCPU-hours."]}}